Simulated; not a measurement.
{"formula": "Ti3NbIn", "space_group": "Cmcm", "property": "plasma frequency and Fermi velocity", "method": {"name": "r²SCAN", "program": "The DFT code and BoltzTraP2 26.3.1", "known_error": "In our tests on 28 metals, its plasma frequencies missed the measured ones by 13% in the median and were mostly too high, most of all in the magnets Fe and FeSn, at 1.7 and 2.6 times the measured."}, "notes": ["BoltzTraP2 interpolated the bands from 523 irreducible k-points. The sums over the Fermi surface are at 300 K, without spin–orbit coupling. The plasma frequency is Drude's, unscreened. All electrons are taken to have one mean free path λ, which isn't calculated. Correlations that make electrons heavier are left out.", "These are the figures of the magnetic order that is given, and can change much with that order.", "The remaining notes are on the crystal's structure and ground state.", "r²SCAN can give a metal moments that are too large, or that the real one lacks, and can choose the wrong order."], "values": {"plasma_frequency_eV": 2.58, "rms_fermi_velocity_1e5_m_per_s": 2.25, "resistivity_times_mean_free_path_1e-16_ohm_m2": 18.3, "lowest_plasma_frequency_eV": 1.56, "highest_plasma_frequency_eV": 3.01, "resistivity_times_mean_free_path_along_best_axis_1e-16_ohm_m2": 13.9, "resistivity_times_mean_free_path_along_worst_axis_1e-16_ohm_m2": 44.2, "spin_polarisation_of_current_percent": 15}, "structure": {"cell": {"a": 4.637, "b": 17.081, "c": 4.643}, "sites": [["Ti", "4c", 0, 0.0536, 0.25], ["Ti", "4c", 0, 0.6609, 0.25], ["Ti", "4c", 0, 0.8396, 0.25], ["Nb", "4c", 0, 0.2413, 0.25], ["In", "4c", 0, 0.4424, 0.25]], "relaxed_in": "r²SCAN", "starting_structure": "a calculated one from the Alexandria database"}, "ground_state": {"method": "r²SCAN", "program": "dft", "energy_above_hull_meV_per_atom": 57, "magnetic_order": "ferromagnetic"}, "notes_on_the_results": {"notes": ["The plasma frequency is 3.01 eV along a, 2.91 along c and 1.56 along b, with a root mean square of 2.58.", "The resistivity times λ is 13.9 × 10⁻¹⁶ Ω m² along a, 14.4 along c and 44.2 along b, with a harmonic mean of 18.3.", "The mean plasma frequency is 1.95 eV for the majority spin and 1.68 eV for the minority spin, which add in squares. In these sums the two spins have 0.52 and 0.40 states per eV and atom, with root-mean-square velocities of 2.27 and 2.23 × 10⁵ m/s. With one relaxation time, the current's spin polarisation is 15%, in favour of the majority spin."]}, "run_times": {"this_property": ["r²SCAN single point with band energies, 5 runs (10 atoms, 576 k-points, spin-polarised): from 22 s (bands at 204 k-points) to 56 s (bands at 523 k-points) on 16 vCPUs, summing to 3.6 min.", "BoltzTraP2, band interpolation and Boltzmann transport, 3 runs (10 atoms, 16 bands): from 5 s (204 irreducible k-points) to 8 s (523 irreducible k-points) on 4 vCPUs (AMD EPYC), summing to 19 s.", "Together these used 59 vCPU-minutes."]}}